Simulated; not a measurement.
{"formula": "Ca2CoNpO6", "space_group": "P2_1/c", "property": "magnetic ground state among collinear orders", "method": {"name": "r²SCAN+U (U = 2.3 eV on Co)", "program": "dft", "known_error": "On oxides and halides with a U in our tests, it told rightly whether a magnet has a net moment or is an antiferromagnet in 158 of 184, missed measured ordered moments by 0.3 μB on average, and gave an order to 10 of 11 that really have none."}, "notes": ["The moments are spins alone, and a site's is that within a sphere whose radius is about 0.4 of its atom's shortest bond.", "The values with spin–orbit coupling rest on a further run, with no atom moved and the spins started along c. All the others leave it out. A small change in an actinide's spin doesn't show that the coupling matters little.", "A partly filled 5f shell has several states in r²SCAN, and a calculation can end in one that is up to 0.1 eV per atom above the lowest, with another gap and another ranking of the magnetic orders.", "The moments on neptunium are the spins alone, without the orbital moment, which opposes the spin and is usually as large or larger. The real moments on neptunium, and their order, may be quite different, or they may vanish.", "r²SCAN puts the filled 5f levels of neptunium too high and the empty ones too low, so the real gap may be much wider than r²SCAN's, as it was by 1.5 to 2 eV in our tests of three dioxides.", "With spin–orbit coupling a gap in r²SCAN+U is usually too narrow, so it needn't be nearer the real one than the gap without."], "caution": "Some of these results are doubtful; see the notes after them.", "structure": {"cell": {"a": 5.55, "b": 5.738, "c": 9.616, "beta": 124.26}, "sites": [["Ca", "4e", 0.2282, 0.057, 0.7462], ["Co", "2a", 0, 0, 0], ["Np", "2d", 0.5, 0, 0.5], ["O", "4e", 0.1491, 0.1988, 0.4481], ["O", "4e", 0.2422, 0.7062, 0.439], ["O", "4e", 0.3617, 0.0417, 0.2528]], "relaxed_in": "r²SCAN+U (U = 2.3 eV on Co)", "starting_structure": "a calculated one from the Alexandria database"}, "values": {"magnetic_order": "ferromagnetic", "kind_of_order_is_decided_in_this_method": true, "net_moment_μB_per_formula_unit": 4.0, "magnetisation_T": 0.37, "site_moments_μB": {"Co": 2.58, "Np": 1.12}, "with_spin_orbit": {"sizes_of_spin_moments_μB": {"Co": 2.58, "Np": 1.04}, "net_spin_moment_μB_per_formula_unit": 3.95}, "without_it_on_the_same_k_points": {"sizes_of_spin_moments_μB": {"Co": 2.58, "Np": 1.12}, "net_spin_moment_μB_per_formula_unit": 4.0}, "list_of_orders": [{"order": "parallel spins", "energy_meV_per_magnetic_atom": 0}, {"order": "spins opposed in half of the Co–Np pairs at 3.97 Å, none at 3.99 Å and none of the Co–Co pairs at 5.55 Å", "energy_meV_per_magnetic_atom": 7.4}, {"order": "spins opposed in all of the Co–Np pairs at 3.97 Å, none at 3.99 Å and none of the Co–Co pairs at 5.55 Å", "energy_meV_per_magnetic_atom": 13.4}]}, "ground_state": {"method": "r²SCAN+U", "program": "dft", "energy_above_hull_meV_per_atom": 7}, "notes_on_the_results": {"notes": ["By their coarse meshes of k-points, the list's energies can be several meV off.", "The pairs that O bridges at over 140° are Co–O–Np at 3.97 Å (144°) and 3.99 Å (146 to 148°).", "This is the lowest state found from 18 collinear starts. The list's distances and energies, per Co or Np atom, are from rougher runs with fewer k-points, on the structure relaxed from parallel spins. With the full k-points, and relaxed only where that promised a gain, the best other state of short period (spins opposed in all of the Co–Np pairs at 3.97 Å, none at 3.99 Å and none of Co–Co at 5.55 Å) lies 13.4 meV per Co or Np atom higher. An order that turns over less often, as with two layers up and two down, or unevenly, as with one spin in four, lies closer to parallel spins, at +7.4 meV per Co or Np atom with the full k-points, but isn't counted as the best other state. The list leaves out further states, from +18.2 up.", "The electrons with a U may settle in several states, and this is the lowest that a search found in this cell."]}}